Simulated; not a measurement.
{"formula": "ZnAl2Se4", "space_group": "P-42m", "property": "effective masses", "method": {"name": "r²SCAN without spin–orbit coupling or phonons, as the bare bands' conductivity masses, averaged over each edge's carriers at 300 K", "program": "The DFT code and BoltzTraP2 26.3.1", "known_error": "In our tests against HSE06 with spin–orbit coupling, r²SCAN's mean masses were 8% off for the electrons of 12 semiconductors and 13% off for the holes of nine, which were mostly too light."}, "notes": ["A carrier's mass is the harmonic mean over directions.", "The distance to the next band is the least at one k-point, among the states within 0.1 eV of the edge.", "Coordinates of k are in the reciprocal axes of the conventional cell.", "The remaining notes are on the crystal's structure and ground state.", "The gap in r²SCAN is typically 20 to 30% too narrow, by our tests."], "caution": "Some of these results are doubtful; see the notes after them.", "values": {"electron_mass_mₑ": 0.22, "electron_masses_by_direction_mₑ": {"in the ab plane": 0.24, "along c": 0.19}, "electron_density_of_states_mass_mₑ": 0.21, "effective_density_of_conduction_states_at_300_K_per_cm3": 2.5e+18, "conduction_bottom_at": "Γ", "distance_to_the_next_conduction_band_eV": 0.28, "hole_mass_mₑ": 0.9, "hole_masses_by_direction_mₑ": {"in the ab plane": 0.69, "along c": 2.3}, "hole_density_of_states_mass_mₑ": 5.0, "effective_density_of_valence_states_at_300_K_per_cm3": 2.8e+20, "valence_top_at": "near k = (0.21, 0.21, 0)", "distance_to_the_next_valence_band_eV": 0.0}, "structure": {"cell": {"a": 5.451, "c": 5.641}, "sites": [["Zn", "1a", 0, 0, 0], ["Al", "2f", 0.5, 0, 0.5], ["Se", "4n", 0.2644, 0.2644, 0.2441]], "relaxed_in": "r²SCAN", "starting_structure": "a calculated one from the Alexandria database"}, "ground_state": {"method": "r²SCAN", "program": "dft", "energy_above_hull_meV_per_atom": 10, "magnetic_order": "none"}, "notes_on_the_results": {"notes": ["With spin–orbit coupling the valence top is at Γ, so the holes' masses may differ from these.", "The remaining notes are on the crystal's structure and ground state.", "The crystal lies 10 meV per atom above another structure of this formula, a measured one (COD 1537366) in space group I-4."]}, "run_times": {"this_property": ["r²SCAN single point with band energies, 2 runs (7 atoms, 54 k-points): 6 s (bands at 1 k-point) and 11 s (bands at 45 k-points) on 4 vCPUs (AMD EPYC).", "r²SCAN single point with band energies, 5 runs (7 atoms, 54 k-points): from 10 s (bands at 249 k-points) to 13 s (bands at 217 k-points) on 16 vCPUs (AMD EPYC), summing to 56 s.", "BoltzTraP2, band interpolation and Boltzmann transport (7 atoms, 7 bands, 736 irreducible k-points): 24 s on 4 vCPUs (AMD EPYC).", "Together these used 18 vCPU-minutes."]}}